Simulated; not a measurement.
{"material": "Os(0001) on Zr-ended CaZrO₃(010) (orthorhombic perovskite structure)", "family": "metal films on oxides and halides", "design": {"metal": "Os(0001)", "substrate": "CaZrO3(010):Zr"}, "interface": "Os(0001) on Zr-ended CaZrO₃(010) (orthorhombic perovskite structure)", "metal_structure": "hcp", "model": "A clean film on a clean face, at 0 K. It is strained to a common cell with at least six of its atoms to a layer, and never to a smaller one or a multiple of that, even where the two lattices match, so it usually meets the face at many different sites. The work of adhesion is the work to part them, or twice the metal's surface energy if that is less. The contact angle follows from it by the Young–Dupré equation.", "method": "r²SCAN+rVV10 with PAW at 450 eV, in the DFT code. The learned potential PET-MAD searched for the face's reconstruction and the film's placing, and DFT relaxed the lowest that it found, with the ceramic's lower half held and the film's outer layers rigid. There is no dipole correction. Each material's crystal and surface energy, and an insulator's band edges, were calculated once beforehand, and aren't among this design's timed runs.", "check_against_measurements": {"summary": "The work of adhesion was compared with published wetting, mostly read at second hand (Harding 1970, Ogino 1973, Li 1992, Gladkikh 2015, and others). Nearly all is of liquid drops, whose works were divided by 0.78, the median ratio of the liquids' measured tensions to the calculated surface energies. On 46 pairs, changes were 0.73 J/m² off, against 0.84 for predicting none, but changes of substrate alone were no better than predicting none, and Fe, Co and Ni on silica came out about 1 J/m² too low. So the least change is supported only for a change of metal. A single contact angle, fitted to all pairs, does better, at 0.60. Pairs that reacted in the laboratory were left out, though some are allowed here, such as Ti on MgO. The angle was not scored, and the height and the barrier are unchecked. Three pairs that were found later, on Y₂O₃ and BaTiO₃, were missed by 0.4 to 0.6 J/m², and leave those figures nearly as they are. Only 16 of the listed crystals were compared, so the rest are unchecked, as are films of Sb, Bi and compounds.", "properties": {"work of adhesion": {"bar": "missed, with an error in a change of 0.73 J/m² where at most 0.45 was allowed, and 73% of signs right where 80% were needed", "least_change_taken_as_resolved": "0.8 J/m²"}}, "failed": {"a work of adhesion's change between two substrates": "an error in a change of 0.68 J/m², against a bar of 0.45 and 0.60 for predicting no change"}}, "warnings": ["This face's ending names its highest atoms, or an ionic crystal's highest cation, which needn't make up its whole outer plane."], "work_of_adhesion_J_per_m2": 1.78, "work_to_part_J_per_m2": 1.78, "work_to_part_before_sides_relax_J_per_m2": 2.45, "work_to_part_by_PET_MAD_J_per_m2": 1.28, "given_back_as_sides_relax_J_per_m2": {"film": 0.17, "ceramic": 0.49}, "contact_angle_degrees": 121, "metal_surface_energy_J_per_m2": 3.64, "ceramic_surface_energy_mean_of_both_faces_J_per_m2": 1.48, "first_layer_above_highest_ceramic_atom_angstrom": 2.15, "first_layer_to_nearest_ceramic_atom": {"Os–Ca": {"least_angstrom": 4.55, "mean_angstrom": 4.85, "film_atoms": 10, "film_atoms_near_the_least": 5, "near_means_within_angstrom": 0.35}, "Os–O": {"least_angstrom": 2.11, "mean_angstrom": 2.79, "film_atoms": 10, "film_atoms_near_the_least": 4, "near_means_within_angstrom": 0.35}, "Os–Zr": {"least_angstrom": 2.77, "mean_angstrom": 3.12, "film_atoms": 10, "film_atoms_near_the_least": 5, "near_means_within_angstrom": 0.35}}, "in_the_top_angstrom_of_a_cell_of_the_bare_face": "4 O and 2 Zr", "area_angstrom2": 64.1, "film_principal_strains": [0.0611, -0.065], "angle_as_laid_between_film_shortest_in_plane_bond_and_face_shortest_repeat_degrees": 0.0, "k_mesh": [5, 2, 1], "electron_barrier_with_HSE06_edges_eV": 2.51, "ceramic_HSE06_gap_on_its_mesh_eV": 5.66, "barrier_range_over_the_middle_atoms_eV": 0.19, "barrier_definition": "The bulk's HSE06 conduction edge, lined up on the electrostatic potential at the slab's middle atoms, less the slab's r²SCAN+rVV10 Fermi level. The range is the span of those atoms' line-ups. That span is between single sites of a thin, relaxed slab, and isn't the mean's error. In 173 test designs the innermost atoms alone moved the mean by at most about 0.25 eV.", "bulk_HSE06_and_r2SCAN_edges_seconds_on_16_CPUs": 69, "crystals": ["CaZrO₃ is indexed in Pnma, with a = 5.755 Å, b = 7.991 Å, c = 5.565 Å, as DFT relaxed it. It started from the Crystallography Open Database's entry 1532747, which PET-MAD relaxed first."], "structure_relaxed_by_PET_MAD": {"cell_angstrom": [[5.565, 0.0, 0.0], [0.0, 11.511, 0.0], [0.0, 0.0, 34.057]], "elements": ["Ca", "Ca", "Ca", "Ca", "O", "O", "O", "O", "O", "O", "O", "O", "Zr", "Zr", "Zr", "Zr", "O", "O", "O", "O", "Ca", "Ca", "Ca", "Ca", "O", "O", "O", "O", "O", "O", "O", "O", "Zr", "Zr", "Zr", "Zr", "O", "O", "O", "O", "Ca", "Ca", "Ca", "Ca", "O", "O", "O", "O", "O", "O", "O", "O", "Zr", "Zr", "Zr", "Zr", "O", "O", "O", "O", "Ca", "Ca", "Ca", "Ca", "O", "O", "O", "O", "O", "O", "O", "O", "Zr", "Zr", "Zr", "Zr", "O", "O", "O", "O", "Os", "Os", "Os", "Os", "Os", "Os", "Os", "Os", "Os", "Os", "Os", "Os", "Os", "Os", "Os", "Os", "Os", "Os", "Os", "Os", "Os", "Os", "Os", "Os", "Os", "Os", "Os", "Os", "Os", "Os", "Os", "Os", "Os", "Os", "Os", "Os", "Os", "Os", "Os", "Os"], "positions_angstrom": [[2.917, 0.357, 5.663], [2.917, 6.112, 5.663], [5.43, 3.235, 5.663], [5.43, 8.99, 5.663], [3.323, 2.582, 5.5], [3.323, 8.337, 5.5], [5.023, 5.46, 5.5], [5.023, 11.215, 5.5], [1.742, 4.65, 7.01], [1.742, 10.406, 7.01], [1.04, 1.773, 7.01], [1.04, 7.528, 7.01], [2.763, 2.894, 7.43], [2.763, 8.65, 7.43], [0.019, 0.017, 7.43], [0.019, 5.772, 7.43], [3.821, 1.076, 7.862], [3.821, 6.832, 7.862], [4.525, 3.954, 7.862], [4.525, 9.709, 7.862], [2.85, 5.451, 9.476], [2.85, 11.206, 9.476], [5.496, 2.574, 9.476], [5.496, 8.329, 9.476], [2.183, 3.121, 9.471], [2.183, 8.876, 9.471], [0.599, 0.243, 9.471], [0.599, 5.999, 9.471], [4.468, 4.028, 11.0], [4.468, 9.783, 11.0], [3.879, 1.15, 11.0], [3.879, 6.906, 11.0], [0.003, 11.509, 11.458], [0.003, 5.753, 11.458], [2.779, 2.876, 11.458], [2.779, 8.631, 11.458], [1.096, 1.729, 11.929], [1.096, 7.484, 11.929], [1.687, 4.607, 11.929], [1.687, 10.362, 11.929], [2.713, 0.296, 13.468], [2.71, 6.046, 13.485], [0.076, 3.166, 13.463], [0.066, 8.931, 13.485], [3.386, 2.652, 13.478], [3.376, 8.373, 13.47], [4.974, 5.498, 13.49], [4.964, 11.273, 13.464], [1.69, 4.605, 15.061], [1.687, 10.353, 15.003], [1.113, 1.719, 14.984], [1.088, 7.473, 15.045], [2.784, 2.864, 15.476], [2.787, 8.638, 15.47], [5.568, 0.008, 15.46], [5.552, 5.749, 15.481], [3.879, 1.143, 15.905], [3.87, 6.889, 15.916], [4.459, 4.029, 15.985], [4.489, 9.766, 15.871], [2.84, 5.439, 17.474], [2.862, 11.227, 17.48], [5.456, 2.607, 17.571], [5.495, 8.344, 17.456], [2.168, 3.066, 17.507], [2.177, 8.9, 17.479], [0.614, 0.255, 17.463], [0.609, 6.004, 17.545], [4.282, 4.171, 19.023], [4.42, 9.885, 18.804], [3.953, 1.248, 18.887], [3.917, 7.02, 18.858], [-0.01, 11.447, 19.424], [-0.095, 5.764, 19.477], [2.731, 2.778, 19.486], [2.809, 8.653, 19.464], [0.94, 1.759, 19.868], [1.021, 7.725, 19.911], [1.527, 4.478, 19.879], [1.891, 10.588, 19.8], [9.013, 1.443, 22.11], [6.193, 1.579, 21.972], [4.293, 3.858, 22.052], [7.025, 4.038, 21.97], [5.464, 6.168, 22.211], [3.874, 8.48, 22.143], [8.41, 6.154, 22.166], [6.65, 8.349, 22.037], [4.93, 10.75, 22.118], [7.663, 10.766, 21.899], [4.818, 0.78, 24.201], [7.52, 0.782, 24.146], [5.781, 3.128, 24.143], [8.539, 3.119, 24.169], [6.969, 5.389, 24.235], [5.256, 7.738, 24.272], [4.157, 5.379, 24.256], [8.035, 7.725, 24.214], [6.424, 9.994, 24.15], [3.535, 10.061, 24.227], [8.819, 1.569, 26.401], [6.037, 1.569, 26.401], [4.367, 3.871, 26.401], [7.15, 3.871, 26.401], [5.48, 6.173, 26.401], [3.811, 8.475, 26.401], [8.263, 6.173, 26.401], [6.593, 8.475, 26.401], [4.924, 10.778, 26.401], [7.706, 10.778, 26.401], [4.738, 0.802, 28.557], [7.521, 0.802, 28.557], [5.851, 3.104, 28.557], [8.634, 3.104, 28.557], [6.964, 5.406, 28.557], [5.295, 7.708, 28.557], [4.182, 5.406, 28.557], [8.077, 7.708, 28.557], [6.408, 10.01, 28.557], [3.625, 10.01, 28.557]]}, "structure_relaxed_by_DFT": {"cell_angstrom": [[5.565, 0.0, 0.0], [0.0, 11.511, 0.0], [0.0, 0.0, 34.057]], "elements": ["Ca", "Ca", "Ca", "Ca", "O", "O", "O", "O", "O", "O", "O", "O", "Zr", "Zr", "Zr", "Zr", "O", "O", "O", "O", "Ca", "Ca", "Ca", "Ca", "O", "O", "O", "O", "O", "O", "O", "O", "Zr", "Zr", "Zr", "Zr", "O", "O", "O", "O", "Ca", "Ca", "Ca", "Ca", "O", "O", "O", "O", "O", "O", "O", "O", "Zr", "Zr", "Zr", "Zr", "O", "O", "O", "O", "Ca", "Ca", "Ca", "Ca", "O", "O", "O", "O", "O", "O", "O", "O", "Zr", "Zr", "Zr", "Zr", "O", "O", "O", "O", "Os", "Os", "Os", "Os", "Os", "Os", "Os", "Os", "Os", "Os", "Os", "Os", "Os", "Os", "Os", "Os", "Os", "Os", "Os", "Os", "Os", "Os", "Os", "Os", "Os", "Os", "Os", "Os", "Os", "Os", "Os", "Os", "Os", "Os", "Os", "Os", "Os", "Os", "Os", "Os"], "positions_angstrom": [[2.917, 0.357, 5.663], [2.917, 6.112, 5.663], [5.43, 3.235, 5.663], [5.43, 8.99, 5.663], [3.323, 2.582, 5.5], [3.323, 8.337, 5.5], [5.023, 5.46, 5.5], [5.023, 11.215, 5.5], [1.742, 4.65, 7.01], [1.742, 10.406, 7.01], [1.04, 1.773, 7.01], [1.04, 7.528, 7.01], [2.763, 2.894, 7.43], [2.763, 8.65, 7.43], [0.019, 0.017, 7.43], [0.019, 5.772, 7.43], [3.821, 1.076, 7.862], [3.821, 6.832, 7.862], [4.525, 3.954, 7.862], [4.525, 9.709, 7.862], [2.85, 5.451, 9.476], [2.85, 11.206, 9.476], [5.496, 2.574, 9.476], [5.496, 8.329, 9.476], [2.183, 3.121, 9.471], [2.183, 8.876, 9.471], [0.599, 0.243, 9.471], [0.599, 5.999, 9.471], [4.468, 4.028, 11.0], [4.468, 9.783, 11.0], [3.879, 1.15, 11.0], [3.879, 6.906, 11.0], [0.003, 11.509, 11.458], [0.003, 5.753, 11.458], [2.779, 2.876, 11.458], [2.779, 8.631, 11.458], [1.096, 1.729, 11.929], [1.096, 7.484, 11.929], [1.687, 4.607, 11.929], [1.687, 10.362, 11.929], [2.712, 0.299, 13.456], [2.707, 6.051, 13.47], [0.086, 3.166, 13.445], [0.07, 8.937, 13.476], [3.393, 2.655, 13.475], [3.381, 8.376, 13.464], [4.968, 5.494, 13.484], [4.965, 11.281, 13.46], [1.692, 4.603, 15.035], [1.695, 10.36, 14.994], [1.118, 1.723, 14.972], [1.088, 7.476, 15.03], [2.787, 2.865, 15.459], [2.79, 8.635, 15.455], [5.575, 0.011, 15.446], [5.558, 5.743, 15.461], [3.891, 1.152, 15.901], [3.881, 6.893, 15.908], [4.45, 4.04, 16.003], [4.489, 9.771, 15.854], [2.867, 5.429, 17.456], [2.873, 11.214, 17.442], [5.445, 2.592, 17.56], [5.499, 8.326, 17.414], [2.156, 3.069, 17.493], [2.163, 8.897, 17.457], [0.64, 0.265, 17.447], [0.644, 5.987, 17.511], [4.295, 4.143, 19.082], [4.422, 9.872, 18.744], [3.954, 1.224, 18.856], [3.937, 7.007, 18.824], [-0.008, 11.412, 19.379], [-0.062, 5.758, 19.428], [2.72, 2.742, 19.443], [2.834, 8.643, 19.421], [0.926, 1.746, 19.875], [1.054, 7.7, 19.893], [1.545, 4.46, 19.889], [1.886, 10.572, 19.801], [8.976, 1.454, 22.079], [6.151, 1.582, 21.954], [4.31, 3.854, 22.031], [7.023, 4.046, 21.97], [5.397, 6.176, 22.166], [3.863, 8.492, 22.106], [8.346, 6.174, 22.127], [6.628, 8.351, 22.004], [4.873, 10.793, 22.093], [7.645, 10.754, 21.898], [4.755, 0.798, 24.167], [7.492, 0.791, 24.115], [5.78, 3.123, 24.1], [8.53, 3.119, 24.119], [6.906, 5.416, 24.19], [5.229, 7.734, 24.218], [4.138, 5.388, 24.18], [8.032, 7.729, 24.156], [6.375, 10.007, 24.119], [3.536, 10.055, 24.174], [8.8, 1.573, 26.311], [6.018, 1.573, 26.311], [4.348, 3.875, 26.311], [7.131, 3.875, 26.311], [5.461, 6.177, 26.311], [3.792, 8.479, 26.311], [8.244, 6.177, 26.311], [6.574, 8.479, 26.311], [4.905, 10.781, 26.311], [7.687, 10.781, 26.311], [4.719, 0.805, 28.467], [7.502, 0.805, 28.467], [5.832, 3.107, 28.467], [8.615, 3.107, 28.467], [6.945, 5.41, 28.467], [5.276, 7.712, 28.467], [4.163, 5.41, 28.467], [8.058, 7.712, 28.467], [6.389, 10.014, 28.467], [3.606, 10.014, 28.467]]}, "run_times": ["search of a film's placings with PET-MAD (120 atoms): 93 s on 16 vCPUs (AMD EPYC).", "r²SCAN+rVV10 relaxation of a slab, 5 runs (40 to 120 atoms): 59 to 753 s each on 16 vCPUs (AMD EPYC, Intel Xeon).", "r²SCAN+rVV10 levels of a slab (120 atoms): 87 s on 16 vCPUs (AMD EPYC)."]}